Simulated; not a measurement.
{"formula": "NiSb2", "space_group": "Pnnm", "property": "plasma frequency and Fermi velocity", "method": {"name": "r²SCAN", "program": "The DFT code and BoltzTraP2 26.3.1", "known_error": "In our tests on 28 metals, its plasma frequencies missed the measured ones by 13% in the median and were mostly too high, most of all in the magnets Fe and FeSn, at 1.7 and 2.6 times the measured."}, "notes": ["BoltzTraP2 interpolated the bands from 693 irreducible k-points. The sums over the Fermi surface are at 300 K, without spin–orbit coupling. The plasma frequency is Drude's, unscreened. All electrons are taken to have one mean free path λ, which isn't calculated. Correlations that make electrons heavier are left out."], "values": {"plasma_frequency_eV": 4.82, "rms_fermi_velocity_1e5_m_per_s": 6.62, "resistivity_times_mean_free_path_1e-16_ohm_m2": 15.2, "lowest_plasma_frequency_eV": 4.44, "highest_plasma_frequency_eV": 5.32, "resistivity_times_mean_free_path_along_best_axis_1e-16_ohm_m2": 13.1, "resistivity_times_mean_free_path_along_worst_axis_1e-16_ohm_m2": 16.8}, "structure": {"cell": {"a": 5.162, "b": 6.317, "c": 3.887}, "sites": [["Ni", "2a", 0, 0, 0], ["Sb", "4g", 0.2208, 0.3594, 0]], "relaxed_in": "r²SCAN", "starting_structure": "a measured one from the Crystallography Open Database"}, "ground_state": {"method": "r²SCAN", "program": "dft", "energy_above_hull_meV_per_atom": 0, "magnetic_order": "none"}, "notes_on_the_results": {"notes": ["The plasma frequency is 5.32 eV along c, 4.64 along a and 4.44 along b, with a root mean square of 4.82.", "The resistivity times λ is 13.1 × 10⁻¹⁶ Ω m² along c, 16.3 along a and 16.8 along b, with a harmonic mean of 15.2."]}, "run_times": {"this_property": ["r²SCAN single point with band energies (6 atoms, 360 k-points, bands at 112 k-points): 11 s on 4 vCPUs (AMD EPYC).", "r²SCAN single point with band energies, 4 runs (6 atoms, 360 k-points): from 6 s (bands at 320 k-points) to 16 s (bands at 693 k-points) on 16 vCPUs (AMD EPYC), summing to 42 s.", "BoltzTraP2, band interpolation and Boltzmann transport, 3 runs (6 atoms, 6 bands): from 6 s (112 irreducible k-points) to 7 s (693 irreducible k-points) on 4 vCPUs (AMD EPYC), summing to 19 s.", "Together these used 13 vCPU-minutes."]}}